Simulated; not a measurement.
{"formula": "CdS", "space_group": "P6_3mc", "property": "a dopant's or impurity's charge states, levels and formation energy", "of": {"defect": "interstitial O"}, "series": ["Guests between the atoms in CdS (P6_3mc)", "O between the atoms in different crystals"], "results": {"r²SCAN+rVV10": {"method": {"name": "r²SCAN+rVV10 supercell at one k-point, searched from several starting structures in PBEsol, with more supplied afterwards, corrected for its size, and set against HSE06's band edges, with the energies of the states that are stable or nearly so from a larger supercell of 96 atoms", "program": "VASP 6.6.1 for the supercells and the alignment of the band edges, and our DFT code for the host's permittivities, gap in HSE06 and competing phases, with our own scripts for the search, the relaxations and the size correction", "known_error": "As it's run here, against 10 measured levels of interstitials (all in Si or Ge), this method was 0.08 eV off on average, or 7% of the gap (18% at worst), where guessing mid-gap is 27% off. Any that it didn't find in the gap (2) count as at its edge. That passed our mark. The tests of the method as it's run here weren't blind: the calculation, and our rules for which values count, were refined after results on those cases had been seen, though nothing was fitted to them. Formation energies were checked only for 8 interstitial 3d metals in Si, and were 0.43 eV (16%) from measured ones on average, and mostly too low.", "formation_energies": "They are VASP's, all raised by 0.08 eV, which is our DFT code's difference from it on single points at a charge of 0, each with its own elements. That is because VASP's PAW files here are lighter."}, "values": {"host_band_gap_in_HSE06_eV": 2.23, "stable_charges": [1, 0, -2], "transition_levels": [{"charges": "+1/0", "above_valence_band_eV": 0.56, "below_conduction_band_eV": 1.66}, {"charges": "0/-2", "above_valence_band_eV": 2.11, "below_conduction_band_eV": 0.12}], "formation_energy_with_fermi_level_at_valence_band_top_eV": {"+2": 1.55, "+1": 1.49, "0": 2.05, "-1": 4.75, "-2": 6.27}, "formation_energy_with_fermi_level_in_mid_gap_eV": 2.05, "growth_for_these_energies": {"favours_the_defect": "most", "chemical_potentials_from_elements_at_0_K_eV": {"O": -1.98}, "in_equilibrium_with": ["solid CdSO₄ from the Materials Project"]}, "unpaired_electrons": {"+1": 1, "0": 0, "-2": 0}}, "bader_charges": {"method": "Bader's partition of r²SCAN+rVV10's density in our DFT code, on VASP's structures and spins, in units of e. They are usually much smaller than formal charges.", "by_the_cell's_charge": {"+1": {"guest": -1.16, "nearest_neighbours": [{"element": "S", "count": 1, "mean_charge": 0.49, "in_the_perfect_crystal": -0.94}]}, "0": {"guest": -1.21, "nearest_neighbours": [{"element": "S", "count": 1, "mean_charge": 0.09, "in_the_perfect_crystal": -0.94}]}, "−2": {"guest": -1.24, "nearest_neighbours": [{"element": "Cd", "count": 4, "mean_charge": 1.01, "in_the_perfect_crystal": 0.94}]}}}, "second_code": {"method": "Our DFT code repeated the stable states in r²SCAN+rVV10 as single points on VASP's structures and spins, with its own PAW files and its own energies of the elements. It then searched each for a lower electronic state, with the spin free and the atoms held. The structures, the band edges, any change in a larger supercell and any hydrogen-like estimate are taken from the first calculation, so those aren't checked.", "levels_above_valence_band": {"(+1/0)": {"VASP_eV": 0.56, "dft_eV": 0.56, "difference_as_percent_of_the_gap": -0.4}, "(0/−2)": {"VASP_eV": 2.11, "dft_eV": 2.09, "difference_as_percent_of_the_gap": -0.7}}, "formation_energy_from_the_elements_in_mid_gap": {"VASP_eV": -0.01, "dft_eV": 0.07}, "search_by_charge": {"+1": "It found no state more than 0.05 eV lower.", "0": "It found no state more than 0.05 eV lower.", "−2": "It found no state more than 0.05 eV lower."}}, "g0w0": {"method": "Our DFT code ran G₀W₀ from r²SCAN, without spin–orbit coupling, on the host's own cell, with a k-mesh of 4×4×3, and on the defect's closed shells, with the supercell's 48 sites and one k-point. A closed shell's quasiparticle gives the level with the atoms held, and our own code corrects that for the cell's size, taking its charge as a point. VASP's energy of the relaxation that follows is added where an electron leaves, and subtracted where one arrives. A level that takes several electrons at once is the mean of its steps. These levels weren't converged in the cell's size or checked against measurements, and a d or f level can depend strongly on the functional from which G₀W₀ starts.", "host's_gap_eV": 2.5, "levels": {"(+1/0)": {"r²SCAN+rVV10's_level_as_percent_of_HSE06's_gap": 25, "G₀W₀'s_level_above_its_valence_band_eV": 0.53, "as_percent_of_its_gap": 21, "steps": [{"from_charge": 0, "to_charge": 1, "G₀W₀'s_level_with_the_atoms_held_eV": 0.04, "r²SCAN+rVV10's_relaxation_energy_eV": 0.44, "change_in_a_larger_supercell_eV": 0.05}]}}}}, "HSE06": {"method": {"name": "HSE06 supercell at one k-point, with the atoms relaxed from where r²SCAN+rVV10 left them after a search in PBEsol, and from the structures that were supplied afterwards, and corrected for its size, with r²SCAN+rVV10's changes of energy in a larger supercell of 96 atoms", "program": "Our DFT code, after the semilocal runs in VASP 6.6.1, with our own scripts for the search, the relaxations and the size correction", "known_error": "As it's run here, against 9 measured levels of interstitials (all in Si or Ge), this method was 0.13 eV off on average, or 12% of the gap (28% at worst), where guessing mid-gap is 26% off. Any that it didn't find in the gap (2) count as at its edge. That missed our pass mark, since it lacked over a fifth of the levels. It gave no value for 1 more. The tests of the method as it's run here weren't blind: the calculation, and our rules for which values count, were refined after results on those cases had been seen, though nothing was fitted to them."}, "values": {"host_band_gap_eV": 2.23, "stable_charges": [2, 1, 0], "transition_levels": [{"charges": "+2/+1", "above_valence_band_eV": 0.04, "below_conduction_band_eV": 2.19}, {"charges": "+1/0", "above_valence_band_eV": 0.64, "below_conduction_band_eV": 1.59}]}}, "DD-RSH-CAM": {"method": {"name": "DD-RSH-CAM supercell at one k-point, with the atoms relaxed from where r²SCAN+rVV10 left them after a search in PBEsol, and from the structures that were supplied afterwards, and corrected for its size, with r²SCAN+rVV10's changes of energy in a larger supercell of 96 atoms", "program": "Our DFT code, after the semilocal runs in VASP 6.6.1, with our own scripts for the search, the relaxations and the size correction", "known_error": "As it's run here, against 9 measured levels of interstitials (all in Si or Ge), this method was 0.23 eV off on average, or 20% of the gap (54% at worst), and mostly too high, where guessing mid-gap is 26% off. Any that it didn't find in the gap (2) count as at its edge. That missed our pass mark, since it lacked over a fifth of the levels. It gave no value for 1 more. The tests of the method as it's run here weren't blind: the calculation, and our rules for which values count, were refined after results on those cases had been seen, though nothing was fitted to them."}, "values": {"host_band_gap_eV": 2.81, "stable_charges": [2, 1, 0], "transition_levels": [{"charges": "+2/+1", "above_valence_band_eV": 0.33, "below_conduction_band_eV": 2.48}, {"charges": "+1/0", "above_valence_band_eV": 1.03, "below_conduction_band_eV": 1.78}]}}}, "agreement": "The functionals r²SCAN+rVV10, HSE06 and DD-RSH-CAM agree that this defect can turn positive (a donor level), but not on whether it can also turn negative (an acceptor level): in r²SCAN+rVV10 it is stable at a charge of +1, 0 and −2; in HSE06 and DD-RSH-CAM at +2, +1 and 0. A level counts here however deep it is, and needn't dope the crystal. Of the levels that can be compared, (+1/0) differs most: r²SCAN+rVV10, HSE06 and DD-RSH-CAM put it 25%, 29% and 37% of the way up their gaps, and differ by 12% of the gap. These results aren't independent: they share the structures that were supplied, the hybrids otherwise start from r²SCAN+rVV10's structures and spins, or from each other's, and try no other charge, and r²SCAN+rVV10 takes HSE06's band edges.", "formation_energy_from_the_elements_in_mid_gap": {"about": "The guest comes from its element at 0 K, and any atom that it replaces returns to its own, so no compound limits their chemical potentials. The Fermi level is in the middle of HSE06's gap, and each method has its own lowest charge there. The elements have r²SCAN's structures and magnetic orders in each method, but for weak moments and moves worth under 0.05 eV, and any change that r²SCAN found in a larger supercell is added in each. Unless it's noted otherwise, the r²SCAN and rev-vdW-DF2 values are VASP's, shifted by our DFT code's difference from it on single points in r²SCAN. The HSE06 value comes from the same code and supercells as its levels, with no dispersion forces. The rev-vdW-DF2 value comes from single points in VASP on r²SCAN's structures and spins, at each charge within 0.5 eV of the lowest in r²SCAN. HSE06's and rev-vdW-DF2's formation energies haven't been checked against measurements.", "r²SCAN+rVV10": {"program": "VASP, shifted towards our DFT code", "charge": 0, "energy_eV": 0.07}, "HSE06": {"program": "our DFT code", "charge": 0, "energy_eV": 0.37, "by_charge_with_fermi_level_at_valence_band_top_eV": {"+2": -0.31, "+1": -0.27, "0": 0.37}}, "rev-vdW-DF2": {"program": "VASP, shifted towards our DFT code", "charge": 0, "energy_eV": 0.04}, "agreement": {"on_the_sign": "too near zero to tell", "spread_eV": 0.33, "spread_as_percent_of_the_mean_size": 206}}, "explaining_quantities": {"about": "These are for the first supercell, and the charges that came out stable, except those whose energy is only an estimate. Each functional relaxes from the last one's structure, and stops once it's predicted to gain under 8 meV more (16 in r²SCAN, after its first step), so distances may be a few hundredths of an Å off its own minimum, or still the last one's. One k-point can split bonds that should be equal, by as much as 6% for a soft centre in a narrow gap, and so a splitting of that size doesn't show a real distortion. A guest's move off its site may be false too. Orbitals are Kohn–Sham ones at the supercell's one k-point, which misses the band edges, and count from that functional's own valence-band top with no correction for the cell's charge, so they aren't transition levels. The nearest atoms needn't all be bonded.", "host_band_edges_on_r²SCAN+rVV10's_structure_with_the_mean_potentials_aligned": {"r²SCAN+rVV10": {"valence_band_top_eV": 0.0, "conduction_band_bottom_eV": 1.6}, "HSE06": {"valence_band_top_eV": -0.38, "conduction_band_bottom_eV": 1.85}}, "host_static_permittivity_in_r²SCAN_principal_values": [8.5, 8.5, 9.1], "r²SCAN+rVV10": {"moments_and_shares": "within VASP's atomic spheres", "by_charge": {"+1": {"no_atom_moved_in_this_functional": true, "nearest_atoms_Å": {"S": [1.58], "Cd": [2.36, 2.43, 3.53]}, "largest_move_of_a_host_atom_Å": 0.63, "the_cell's_moment_μB": 1, "moment_on_the_guest_μB": 0.24, "highest_filled_orbital": {"eV": -0.19, "percent_on_the_guest": 8}, "lowest_empty_orbital": {"eV": 0.44, "percent_on_the_guest": 30}}, "0": {"no_atom_moved_in_this_functional": true, "nearest_atoms_Å": {"S": [1.64, 3.03], "Cd": [2.19, 2.5]}, "largest_move_of_a_host_atom_Å": 0.54, "the_cell's_moment_μB": 0, "highest_filled_orbital": {"eV": 0.09, "percent_on_the_guest": 38}, "lowest_empty_orbital": {"eV": 2.54, "percent_on_the_guest": 0}}, "-2": {"nearest_atoms_Å": {"Cd": [2.22, 2.23, 2.28, 2.41]}, "largest_move_of_a_host_atom_Å": 0.64, "the_cell's_moment_μB": 0, "highest_filled_orbital": {"eV": 0.46, "percent_on_the_guest": 42}, "lowest_empty_orbital": {"eV": 2.64, "percent_on_the_guest": 1}}}}, "HSE06": {"moments_and_shares": "Hirshfeld's and Voronoi's, in our DFT code", "by_charge": {"+2": {"nearest_atoms_Å": {"S": [1.62], "Cd": [2.37, 2.53, 2.62]}, "largest_move_of_a_host_atom_Å": 1.4, "the_cell's_moment_μB": 0, "highest_filled_orbital": {"eV": -0.06, "percent_on_the_guest": 13}, "lowest_empty_orbital": {"eV": 2.98, "percent_on_the_guest": 4}}, "+1": {"nearest_atoms_Å": {"S": [1.56], "Cd": [2.38, 2.45, 3.55]}, "largest_move_of_a_host_atom_Å": 0.64, "the_cell's_moment_μB": 1, "moment_on_the_guest_μB": 0.27, "highest_filled_orbital": {"eV": -0.2, "percent_on_the_guest": 6}, "lowest_empty_orbital": {"eV": 1.39, "percent_on_the_guest": 23}}, "0": {"nearest_atoms_Å": {"S": [1.63, 3.04], "Cd": [2.18, 2.51]}, "largest_move_of_a_host_atom_Å": 0.54, "the_cell's_moment_μB": 0, "highest_filled_orbital": {"eV": -0.03, "percent_on_the_guest": 24}, "lowest_empty_orbital": {"eV": 3.17, "percent_on_the_guest": 1}}}}, "DD-RSH-CAM": {"moments_and_shares": "Hirshfeld's and Voronoi's, in our DFT code", "by_charge": {"+2": {"nearest_atoms_Å": {"S": [1.59], "Cd": [2.37, 2.51, 2.63]}, "largest_move_of_a_host_atom_Å": 1.4, "the_cell's_moment_μB": 0, "highest_filled_orbital": {"eV": -0.02, "percent_on_the_guest": 12}, "lowest_empty_orbital": {"eV": 3.6, "percent_on_the_guest": 4}}, "+1": {"nearest_atoms_Å": {"S": [1.54], "Cd": [2.37, 2.43, 3.55]}, "largest_move_of_a_host_atom_Å": 0.63, "the_cell's_moment_μB": 1, "moment_on_the_guest_μB": 0.29, "highest_filled_orbital": {"eV": -0.22, "percent_on_the_guest": 4}, "lowest_empty_orbital": {"eV": 2.21, "percent_on_the_guest": 22}}, "0": {"nearest_atoms_Å": {"S": [1.6, 3.05], "Cd": [2.15, 2.5]}, "largest_move_of_a_host_atom_Å": 0.55, "the_cell's_moment_μB": 0, "highest_filled_orbital": {"eV": -0.08, "percent_on_the_guest": 15}, "lowest_empty_orbital": {"eV": 3.8, "percent_on_the_guest": 1}}}}}, "structure": {"host": {"relaxed_in": "r²SCAN+rVV10", "relaxed_by": "our DFT code", "cell": {"a": 4.144, "c": 6.736}, "sites": [["Cd", "2b", "1/3", "2/3", 0], ["S", "2b", "1/3", "2/3", 0.3768]], "starting_structure": "a measured one from the Crystallography Open Database"}, "defect_in_r²SCAN+rVV10": {"supercell_vectors_Å": [[8.287, 0.0, -6.736], [-4.144, 7.177, -6.736], [4.144, 7.177, 6.736]], "the_16_nearest_atoms_from_the_guest_by_charge_Å": {"+1": [["S", -1.19, -0.48, -0.92], ["Cd", 1.68, -1.6, 0.43], ["Cd", -0.55, 2.32, 0.44], ["Cd", -3.06, -1.72, 0.38], ["Cd", -0.71, -0.34, -3.47], ["S", 1.4, -1.58, 2.9], ["S", 3.53, -0.31, -0.57], ["S", -0.71, 2.04, 2.89], ["S", 1.47, 3.27, -0.62], ["Cd", -0.7, -0.38, 3.6], ["Cd", 3.49, 2.06, 0.3], ["S", 1.35, -3.87, -0.57], ["S", -2.7, 3.17, -0.53], ["S", -2.79, -1.58, 2.84], ["S", 1.4, -1.56, -3.96], ["S", -0.69, 2.09, -4.01]], "0": [["S", 1.07, 0.51, -1.14], ["Cd", -1.83, -1.18, -0.2], ["Cd", 0.5, 0.2, 2.44], ["S", -1.65, -1.09, 2.3], ["Cd", 0.79, 2.96, -0.44], ["Cd", 3.01, -0.98, -0.38], ["S", 0.62, 2.71, 2.07], ["S", 2.74, -0.96, 2.11], ["Cd", 0.56, 0.24, -3.65], ["S", -3.57, 0.26, -1.26], ["S", -1.43, -3.39, -1.25], ["S", -1.41, 3.87, -1.24], ["Cd", -3.44, 2.63, -0.38], ["S", 2.77, -3.33, -1.23], ["Cd", 0.68, -4.49, -0.39], ["Cd", -3.62, 0.29, 3.02]], "-2": [["Cd", -0.18, 1.98, -1.01], ["Cd", 1.61, -1.16, -1.03], ["Cd", -1.82, -1.04, -0.89], ["Cd", 1.43, 0.81, 1.77], ["S", 2.08, -1.62, 1.51], ["S", -0.33, 2.61, 1.54], ["S", 2.01, 1.15, -2.18], ["S", -2.41, -1.38, 1.58], ["Cd", -0.19, -2.46, 2.14], ["Cd", -2.21, 1.07, 2.18], ["S", -2.38, 1.14, -2.13], ["S", -0.22, -2.65, -2.11], ["S", 3.72, 2.13, 1.3], ["Cd", 4.0, 2.3, -1.21], ["S", -0.17, 4.48, -1.86], ["S", 3.76, -2.44, -1.92]]}}}, "notes": {"on all the methods": ["Charges from +2 to −2 were calculated, in a supercell of 48 atoms whose images lie 10.7 Å apart. There, at one mean-value k-point, away from Γ, VASP relaxed 68 defect structures with PBEsol, and then, with r²SCAN+rVV10, the best at each charge that the defect held. A relaxation stops, often at its first step in the second functional, once it is predicted to gain under 4 meV more in the first or 8 meV in the second (16 after its first step), and that gain is counted. One that runs out of steps may have up to 50 meV left. The size correction (after Kumagai and Oba) uses a static permittivity of 8.5 to 9.1 by axis. Of the structures in PBEsol, 36 began from random places, at charges of +1, 0 and −2, and eleven of these came to no usable end. Where PBEsol left other forms near the best there, the lowest few were relaxed in r²SCAN+rVV10 too. Last, nine in PBEsol began from the best structure of a nearby charge, which led to a lower state at a charge of +2. That stage, with its finds carried to nearby charges, lowered the first supercell's own state by 0.18 eV at +2. Since the first supercell's size can decide between close structures, two more of them, at a charge of −2, were relaxed in r²SCAN+rVV10 in a larger one too. No clearly lower state came of that. After all that, one more structure was supplied, since other runs of ours suggested a lower state or a further stable charge. At +2 there was one that we had reached by relaxations, at this charge or others, from a starting structure with the guest in a host atom's place and that atom beside it. That one was relaxed in r²SCAN+rVV10 in the first supercell and, if it was sound there, in the larger one, which decides. That lowered r²SCAN+rVV10's own state by 0.29 eV at +2. Each form that we had reached so was also tried in PBEsol at any nearby charge where it seemed promising, and only the best were supplied.", "But for what was supplied, only its likeliest places and some random ones were calculated, so a lower one may have been missed.", "A guest that takes a host atom's site, and leaves that atom between the others, can count as this defect too, but the search often misses such forms. The values aren't compared with those of the two as separate defects, which may cost less.", "Only the nearest neighbours are listed, so longer bonds may be left out.", "Every value leaves out spin–orbit coupling, which in r²SCAN+rVV10 hardly changes the host's gap.", "The host was relaxed with its symmetry kept. On a coarser k-mesh that both codes took, VASP's gap with the supercell's PAW files differs from our DFT code's in HSE06 by −0.007 eV (−0.3%), and in DD-RSH-CAM by +0.011 eV (+0.4%).", "DD-RSH-CAM's share of exact exchange comes from the electronic permittivity in r²SCAN, and wasn't made self-consistent. Fitted to the screening in the random-phase approximation on r²SCAN's bands, its inverse range is 1.25 Å⁻¹.", "The search can still miss a lower structure. In 91 settled defects of a random sample, twelve further random starting structures at each charge that they held lowered the least energy at some Fermi level by over 0.1 eV in 11, in r²SCAN's first supercell. The median of those falls was 0.4 eV (17% of the gap), and the largest 1.9 eV. Counting unstable charges too, 27 of 424 states fell by over 0.1 eV. This record's values include no such further random structures.", "At a charge of +2, the search's last stage replaced its earlier state, for a gain of under 0.5 eV. That earlier state could still be the lower in a larger supercell or a hybrid.", "To scale any error here, 0.1 eV is 4.5% of this crystal's gap in HSE06. The tests and other runs of ours that the methods' notes cite mostly used earlier builds of the programs."], "on r²SCAN+rVV10": ["Aligned by the mean electrostatic potential, HSE06's valence-band top lies 0.38 eV below r²SCAN+rVV10's, and its conduction-band bottom 0.25 eV above r²SCAN+rVV10's, whose gap is 1.60 eV with the supercell's settings. Unless it is said below, a deep level stays put while those edges move, so its depth changes by that edge's shift.", "With r²SCAN+rVV10, VASP also relaxed the states that are stable or nearly so in a larger supercell, of 96 atoms whose images lie 13.5 Å apart, and corrected them likewise. That changed their energies by +0.01 eV at +2, −0.01 eV at +1, +0.03 eV at 0, +0.02 eV at −1 and +0.07 eV at −2. The results include those changes, while the structures and the relaxation that follows a capture are the first cell's. Any other charge takes the change of the nearest one that was repeated. Counting from the valence-band top, the first cell alone gave (+1/0) at 0.52 eV; (0/−2) at 2.09 eV.", "The level (0/−2) takes more than one electron at once (negative U), and there the charge −1 lies 0.59 eV higher.", "At a charge of −2, it has 4 Cd at 2.22 to 2.41 Å. At a charge of 0, it has 1 S at 1.64 Å. At a charge of +1, with one unpaired electron and 86% of the atoms' spin on one S and one O, it has 1 S at 1.58 Å.", "At a charge of +2 it or the atoms near it can rearrange, but the best such structure that was found misses being stable by 0.06 eV where it comes nearest: it has 1 S at 1.63 Å, and one S atom has moved 1.4 Å away from it, and two S have formed a bond of 2.12 Å.", "From its element at 0 K, whatever else that would form, it costs 1.98 eV less.", "At a charge of +1 the defect can capture an electron from the conduction-band bottom, which frees 1.66 eV. Its luminescence isn't settled, since in one parabola the forces would account for under half of the relaxation within the cell (as where a bond forms or breaks, or more rarely where one k-point sets the two states' unlike orientations apart in energy). The atoms then move, by 11.8 amu^½ Å in mass-weighted distance. Any error in HSE06's gap passes into these energies.", "That near the conduction-band bottom, and at so high a charge, (0/−2) may not lie in the gap at all, given the error of the correction for the cell's size.", "O₂ is taken as no richer than at 1000 K and 1 bar, and all else is at 0 K.", "The level (0/−2) lies inside r²SCAN's own conduction band, and would leave the gap if it moved with that edge to HSE06's.", "The chemical potentials rest on energies at 0 K in r²SCAN+rVV10, by our DFT code, of the elements, the host and any competing phases, each relaxed within its symmetry and searched for lower magnetic states in small cells. Those phases were picked from lists of known and predicted crystals by earlier calculations and learned potentials' estimates, so one may have been missed. Unmeasured cells that seem to be only the host with a little of the guest weren't counted."], "on HSE06": ["Our DFT code then relaxed the perfect cell and six of the defect's structures in HSE06, on the same lattice but without dispersion forces. The perfect cell's atoms hardly moved. The valence-band top and the gap of 2.23 eV are HSE06's by our DFT code for the crystal's own cell, whose atoms were relaxed likewise, but on a k-mesh and with its symmetry kept. That hardly changed the gap.", "At each structure's end our DFT code searched for a lower electronic state, with the net spin free. The atoms were held in that search, so it can miss a state that is lower only once they have moved. For the states that count it found none more than 0.03 eV lower.", "Last, this hybrid relaxed the defect straight from each supplied structure. At +2 that gave the state that counts, whose gain on relaxing is from there.", "With r²SCAN+rVV10, VASP also relaxed the states that are stable or nearly so in a larger supercell, of 96 atoms whose images lie 13.5 Å apart, and corrected them likewise. That changed their energies by +0.01 eV at +2, −0.01 eV at +1, +0.03 eV at 0, +0.02 eV at −1 and +0.07 eV at −2. HSE06 wasn't run in that cell, and its energies at those charges are given the same changes. Any other charge takes the change of the nearest one that was repeated.", "As the Fermi level rises through the gap, the defect's charge goes from +2 to +1, then 0. (+2/+1) lies 0.04 eV above the valence-band top and 2.19 eV below the conduction-band bottom. (+1/0) lies 0.64 eV above the valence-band top and 1.59 eV below the conduction-band bottom. No negative state was found to be stable in the gap (though the crossing (0/−2) lies only 0.14 eV inside the conduction band).", "Counting from the valence-band top, the study from r²SCAN+rVV10's energies, in the same gap, has (+1/0) at 0.56 eV; (0/−2) at 2.11 eV.", "At a charge of 0, it has 1 S at 1.63 Å. At a charge of +1, with one unpaired electron and 88% of the atoms' spin on one S and one O, it has 1 S at 1.56 Å. At a charge of +2, it has 1 S at 1.62 Å, and one S atom has moved 1.4 Å away from it, and two S have formed a bond of 2.11 Å.", "At a charge of −2 it can rearrange, but the best such structure that was found misses being stable by 0.28 eV where it comes nearest: it has 4 Cd at 2.22 to 2.42 Å.", "The defect's own relaxation in HSE06 gained 0.03 eV at +2, 0.04 eV at +1, 0.01 eV at 0, 0.26 eV at −1 and 0.02 eV at −2.", "At a charge of +1 the defect can capture an electron from the conduction-band bottom, which frees 1.59 eV. Its luminescence isn't settled, since in one parabola the forces would account for under half of the relaxation within the cell (as where a bond forms or breaks, or more rarely where one k-point sets the two states' unlike orientations apart in energy). The atoms then move, by 12.1 amu^½ Å in mass-weighted distance. Any error in HSE06's gap passes into these energies.", "That near the valence-band top, and at so high a charge, (+2/+1) may not lie in the gap at all, given the error of the correction for the cell's size.", "The search can miss holes that are trapped on separate anions, and the hybrid was given a further start for them only where its notes say so, on one choice of atoms. So a state with several holes may lie lower than any here, by some tenths of an eV or more, which would move or add levels on the valence band's side."], "on DD-RSH-CAM": ["Our DFT code then relaxed the perfect cell and six of the defect's structures in DD-RSH-CAM, on the same lattice but without dispersion forces. The perfect cell's atoms hardly moved. The valence-band top and the gap of 2.81 eV are DD-RSH-CAM's by our DFT code for the crystal's own cell, whose atoms were relaxed likewise, but on a k-mesh and with its symmetry kept. That hardly changed the gap. DD-RSH-CAM's share of exact exchange falls from 100% at short range to 18% at long range, which is the inverse of the crystal's electronic permittivity, and is half way between at 0.4 Å.", "At each structure's end our DFT code searched for a lower electronic state, with the net spin free. The atoms were held in that search, so it can miss a state that is lower only once they have moved. For the states that count it found none more than 0.03 eV lower.", "Last, this hybrid relaxed the defect straight from each supplied structure. At +2 that gave the state that counts, whose gain on relaxing is from there.", "With r²SCAN+rVV10, VASP also relaxed the states that are stable or nearly so in a larger supercell, of 96 atoms whose images lie 13.5 Å apart, and corrected them likewise. That changed their energies by +0.01 eV at +2, −0.01 eV at +1, +0.03 eV at 0, +0.02 eV at −1 and +0.07 eV at −2. DD-RSH-CAM wasn't run in that cell, and its energies at those charges are given the same changes. Any other charge takes the change of the nearest one that was repeated.", "As the Fermi level rises through the gap, the defect's charge goes from +2 to +1, then 0. (+2/+1) lies 0.33 eV above the valence-band top and 2.48 eV below the conduction-band bottom. (+1/0) lies 1.03 eV above the valence-band top and 1.78 eV below the conduction-band bottom. No negative state was found to be stable in the gap (though the crossing (0/−2) lies only 0.01 eV inside the conduction band).", "Counting from the valence-band top, the study from r²SCAN+rVV10's energies, in HSE06's gap of 2.2 eV, has (+1/0) at 0.56 eV; (0/−2) at 2.11 eV. That puts (+1/0) 1.66 eV and (0/−2) 0.12 eV below HSE06's conduction-band bottom.", "At a charge of 0, it has 1 S at 1.60 Å. At a charge of +1, with one unpaired electron and 91% of the atoms' spin on one S and one O, it has 1 S at 1.54 Å. At a charge of +2, it has 1 S at 1.59 Å, and 2 S atoms have moved 1.1 to 1.4 Å off their sites, and two S have formed a bond of 2.08 Å.", "At a charge of −2 it can rearrange, but the best such structure that was found misses being stable by 0.02 eV where it comes nearest: it has 4 Cd at 2.20 to 2.41 Å.", "The defect's own relaxation in DD-RSH-CAM gained 0.05 eV at +2, 0.07 eV at +1, 0.04 eV at 0, 0.38 eV at −1 and 0.02 eV at −2.", "At a charge of +1 the defect can capture an electron from the conduction-band bottom, which frees 1.78 eV. Its luminescence isn't settled, since in one parabola the forces would account for under half of the relaxation within the cell (as where a bond forms or breaks, or more rarely where one k-point sets the two states' unlike orientations apart in energy). The atoms then move, by 12.2 amu^½ Å in mass-weighted distance. Any error in DD-RSH-CAM's gap passes into these energies.", "The search can miss holes that are trapped on separate anions, and the hybrid was given a further start for them only where its notes say so, on one choice of atoms. So a state with several holes may lie lower than any here, by some tenths of an eV or more, which would move or add levels on the valence band's side."]}, "run_times": ["HSE06 single point, with a search for lower states, in our DFT code, 2 runs (48 to 49 atoms): 125 to 294 s each on 8 vCPUs (AMD EPYC).", "HSE06 relaxation, with a search for lower states, in our DFT code, 8 runs (48 to 49 atoms): 166 to 2,846 s each on 8 vCPUs (AMD EPYC, Intel Xeon).", "HSE06 band edges of the host in our DFT code (4 atoms): 8 s on 16 vCPUs (AMD EPYC).", "HSE06 relaxation of the host's own cell in our DFT code (4 atoms): 7 s on 8 vCPUs (AMD EPYC).", "DD-RSH-CAM single point, with a search for lower states, in our DFT code, 2 runs (48 to 49 atoms): 407 to 525 s each on 8 vCPUs (AMD EPYC, Intel Xeon).", "DD-RSH-CAM relaxation, with a search for lower states, in our DFT code, 8 runs (48 to 49 atoms): 246 to 9,359 s each on 8 vCPUs (AMD EPYC, Intel Xeon).", "DD-RSH-CAM band edges of the host in our DFT code (4 atoms): 10 s on 16 vCPUs (AMD EPYC).", "DD-RSH-CAM relaxation of the host's own cell in our DFT code (4 atoms): 24 s on 8 vCPUs (Intel Xeon).", "HSE06 relaxation, with a search for lower states, in our DFT code (49 atoms): 16 s on one H100.", "DD-RSH-CAM relaxation, with a search for lower states, in our DFT code (49 atoms): 35 s on one H100.", "HSE06 single point of a reference in our DFT code (2 atoms): 10 s on 8 vCPUs (AMD EPYC).", "r²SCAN+rVV10 single point, with a search for lower states, in our DFT code, 4 runs (48 to 49 atoms): 40 to 235 s each on 8 vCPUs (AMD EPYC, Intel Xeon).", "r²SCAN+rVV10 single point of a reference in our DFT code (2 atoms): 19 s on 8 vCPUs (AMD EPYC).", "G₀W₀ of the host in our DFT code (4 atoms): 14 s on 16 vCPUs (Intel Xeon).", "G₀W₀ of a doped supercell in our DFT code (49 atoms): 127 s on 16 vCPUs (Intel Xeon)."]}